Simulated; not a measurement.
{"title": "an adsorbed RuO₃ taking O from the terrace, and leaving as RuO₄, on Ru(0001) with 1 O on the cell's terrace", "sort": "a metal adatom's uptake of a ligand, and its desorption", "process": "chemical etching, by neutral molecules or atoms in a vacuum, with no ions, light or solvent", "equation": "*RuO₃ + *O → RuO₄(g)", "notation": "A star marks an atom or group that is bound to the metal, and (g) one molecule in the gas. The adatom is written with every ligand that touches it, whether or not that also touches the terrace.", "surface": "Ru(0001), with one Ru adatom as *RuO₃, and 1 further O on the terrace in each cell (1.0 per nm²). A learned potential relaxed 240 arrangements, and DFT 3 of the lowest that have just those ligands on the adatom, a further O near it and a whole terrace. The lowest that kept those ligands and the terrace in DFT began the search for paths. But the energies count from a form that r²SCAN+rVV10 puts about 0.29 eV lower. It came from a later check, which compared the minima that DFT had already met with any new ones that a learned potential proposed and DFT relaxed, with the further O at any distance. Another may be lower still.", "series": [{"series": "A metal's adatom takes a ligand from the terrace and desorbs (the element that it takes: O; the atoms of that element that it already has: 3; its other ligands, which are O atoms: 0; the atoms of that element on the cell's terrace: 1)", "what_changes": "the metal and its face", "here": "Ru on Ru(0001)"}, {"series": "A metal's adatom takes a ligand from the terrace and desorbs (the metal and its face: Ru on Ru(0001); the atoms of that element that it already has: 3; its other ligands, which are O atoms: 0; the atoms of that element on the cell's terrace: 1)", "what_changes": "the element that it takes", "here": "O"}, {"series": "A metal's adatom takes a ligand from the terrace and desorbs (the metal and its face: Ru on Ru(0001); the element that it takes: O; its other ligands, which are O atoms: 0; the atoms of that element on the cell's terrace: 1)", "what_changes": "the atoms of that element that it already has", "here": 3}, {"series": "A metal's adatom takes a ligand from the terrace and desorbs (the metal and its face: Ru on Ru(0001); the element that it takes: O; the atoms of that element that it already has: 3; its other ligands, which are O atoms: 0)", "what_changes": "the atoms of that element on the cell's terrace", "here": 1}], "method": {"slab": "The slab was cut from the bulk crystal, with 4 atomic layers. The lowest 2 are held at the bulk's places. For this record DFT relaxed all but the 32 held atoms of the slab's 69 (Ru₆₅O₄), in a periodic cell of 10.79 by 10.79 Å at 120° (1.01 nm²) that is 22.5 Å high.", "dft": "Plane-wave PAW DFT, with a cutoff of 540 eV (around which the plane waves fade out), a 3×3 mesh of k-points shifted from Γ by 0.5 and 0.5 of a step, Gaussian smearing of 0.2 eV and a dipole correction. Each gas is one molecule in a box, at the same cutoff. Structures were converged on r²SCAN+rVV10's own forces, to 0.03 eV/Å unless a doubt says otherwise, by our optimiser, in which a learned potential only chooses the next point. Each energy is then a single point with a search for lower electronic states, magnetic ones included. The values in rev-vdW-DF2 and RPBE are such single points on r²SCAN+rVV10's structures, and not those methods' own minima or saddles. RPBE has no dispersion term, so can put a state that dispersion binds, as it does a large adsorbed molecule, far too high.", "search": "Paths were searched with the potential PET-MAD (PET-MAD-S 1.6, learned from r²SCAN without spin), with D3(BJ) added. From 2 choices of reacting atoms it relaxed 110 poses with the bonds half made, tried to climb from 9 of them to saddles, and drove the bonds from 26 other starts, and found 8 paths, repeats included. The choices were of these sorts: with O pulled along the terrace; with O pulled off the terrace. 5 of the lowest paths were then tried in DFT. The record gives the lowest, preferring those without side reactions. Each saddle has a negative curvature in DFT, and was followed down on both sides. A lower path, or another reaction altogether, may exist. Beside those counts, a second search from 26 new starts, with another learned potential, offered DFT one further path. The path leaves out a move of over 1 Å on the terrace. So a learned potential tried 263 hops, turns and uptakes, in search of a whole route, with any minima that the terrace's symmetry or an exchange of like atoms relates taken as one. DFT sized 1 route, by a few steps of relaxation at new minima, and across the proposed modes of new saddles.", "zero_point_terms": "They are harmonic, from the vibrations of 8 atoms at and around the reacting bonds, with all the others held.", "warnings": "The optimiser's points go through the program's interface for dynamics, which can warn of a trajectory's energy whenever the search jumps to an unrelated structure. A real change of electronic state at a given structure shows against its single point, and is then listed as a doubt."}, "known_errors": ["This sort of step hasn't been checked against measurements. In a related check of 14 measured bonds of H, O, Cl and I atoms to metals, r²SCAN+rVV10 overbound by a mean 12% (28% in the four with a halogen), where RPBE erred by 5%.", "In 25 such steps whose site and path were searched again, from other seeds and harder, the barrier moved by a mean 0.09 eV (16%). It fell by 0.1 to 0.2 eV in four, and rose by 0.1 to 0.5 eV in six. ", "Energies are electronic ones, extrapolated to no smearing, with no zero-point, thermal or entropy terms and no spin–orbit coupling. They hold for this slab and coverage, and the slab's size wasn't varied for this case.", "The adatom stands for one that a step edge, an ion or earlier etching has supplied, and the cost of making it isn't included. Real metals often etch through a thicker reacted layer, or as dimers and trimers, which weren't calculated."], "doubts": ["Some of these results are doubtful; see the notes after them."], "reacting_bonds": {"mechanism_searched": "The adatom binds one more O, which may also stay bound to the terrace. The path ends at the adsorbed RuO₄, if that has a minimum, and the desorption is then given only as an energy.", "bonds_to_form": ["Ru65–O69"], "bonds_free_to_break_or_stay": ["Ru60–O69", "Ru56–O69", "Ru57–O69"]}, "outcome": "Two saddles were found on the path. The step's largest rise is from the surface before the step to the products apart. The barrier's saddle is that of the approach across the terrace, with the new bond's atoms still 3.5 Å apart. The barrier counts from before a move of 4.1 Å to the path's start, whose own saddle wasn't located. At the path's end the new ligand is on 3 terrace atoms.", "values": [{"quantity": "barrier", "definition": "The energy of saddle 1 less that of the surface before the step. It's the path's largest rise from a minimum to a later saddle. The path itself starts 0.66 eV above the latter, and no saddle between those two was converged. Each method takes its own largest such value, among the sound states that it calculated, so in rev-vdW-DF2 and RPBE it's from the surface before the step to saddle 2.", "eV": {"r²SCAN+rVV10": 1.27, "rev-vdW-DF2": 1.14, "RPBE": 1.44}, "agreement": "The slab's 2 methods with dispersion span 0.13 eV, or 10% of r²SCAN+rVV10's value.", "zero_point_term_to_add_eV": {"r²SCAN+rVV10": -0.06}}, {"quantity": "reverse barrier", "definition": "The energy of saddle 2 less that of the path's end. It's the largest such rise on the way back from the path's end, from a minimum that has the new bond, and before any clearly lower one that lacks it.", "eV": {"r²SCAN+rVV10": 0.04, "rev-vdW-DF2": 0.01, "RPBE": 0.0}, "agreement": "The slab's 2 methods with dispersion span 0.03 eV.", "zero_point_term_to_add_eV": {"r²SCAN+rVV10": -0.01}}, {"quantity": "largest rise", "definition": "Each method's own largest rise from one state to a later one, between the reactants and the products, among the states that it calculated. In r²SCAN+rVV10 it's from the surface before the step to the products apart.", "eV": {"r²SCAN+rVV10": 6.51, "rev-vdW-DF2": 5.68, "RPBE": 3.95}, "agreement": "The slab's 2 methods with dispersion span 0.83 eV, or 13% of r²SCAN+rVV10's value.", "zero_point_term_to_add_eV": {"r²SCAN+rVV10": -0.01}}, {"quantity": "reaction energy", "definition": "The energy of the products apart less that of the surface before the step. It's negative where the step releases energy. The surface after was relaxed from this path's end, and may not be in its lowest form.", "eV": {"r²SCAN+rVV10": 6.51, "rev-vdW-DF2": 5.68, "RPBE": 3.95}, "agreement": "The slab's 2 methods with dispersion agree on the sign, and span 0.83 eV, or 13% of r²SCAN+rVV10's value. RPBE, without dispersion, has the same sign as r²SCAN+rVV10.", "zero_point_term_to_add_eV": {"r²SCAN+rVV10": -0.01}}, {"quantity": "reaction energy before anything leaves", "definition": "The energy of the path's end less that of the surface before the step. The path's end may not be the adsorbed product's lowest form.", "eV": {"r²SCAN+rVV10": 1.17, "rev-vdW-DF2": 1.14, "RPBE": 1.45}, "agreement": "The slab's 2 methods with dispersion agree on the sign, and span 0.03 eV, or 3% of r²SCAN+rVV10's value. RPBE, without dispersion, has the same sign as r²SCAN+rVV10.", "zero_point_term_to_add_eV": {"r²SCAN+rVV10": -0.05}}, {"quantity": "desorption energy of what leaves", "definition": "The energy of the products apart less that of the path's end. It includes the surface's relaxation afterwards, and no barrier to it was searched for. The path's end may not be the adsorbed product's lowest form.", "eV": {"r²SCAN+rVV10": 5.35, "rev-vdW-DF2": 4.55, "RPBE": 2.5}, "agreement": "The slab's 2 methods with dispersion agree on the sign, and span 0.80 eV, or 15% of r²SCAN+rVV10's value. RPBE, without dispersion, has the same sign as r²SCAN+rVV10.", "zero_point_term_to_add_eV": {"r²SCAN+rVV10": 0.04}}], "rate_constants": {"about": "log₁₀ of rates in s⁻¹ over one saddle at one site, by harmonic transition-state theory. Each takes its method's energies, and r²SCAN+rVV10's quantum vibrations of the atoms that the zero-point terms cover, with those under 50 cm⁻¹ raised to that. The spread is that of the methods with dispersion. It isn't the whole error, since tunnelling, other paths, anharmonic motion and the other atoms' entropy are left out. None is given where a barrier is too low for the theory, or from a molecule that the method binds by under 3kT. They haven't been checked against measurements, and aren't rates of growth or etching.", "tables": [{"of": "From the surface before the step over saddle 1. The products lie above this saddle, so the whole step can be far slower. In rev-vdW-DF2 and RPBE another of the path's rises is larger, so there the step can be slower than this.", "rates": [{"celsius": 25, "log10_per_second": {"r²SCAN+rVV10": -7.5, "rev-vdW-DF2": -4.2, "RPBE": -6.4}, "spread_in_decades": 3.3}, {"celsius": 250, "log10_per_second": {"r²SCAN+rVV10": 1.5, "rev-vdW-DF2": 3.4, "RPBE": 2.1}, "spread_in_decades": 1.9}, {"celsius": 600, "log10_per_second": {"r²SCAN+rVV10": 6.3, "rev-vdW-DF2": 7.5, "RPBE": 6.7}, "spread_in_decades": 1.2}]}]}, "notes": ["Where two minima follow each other on the path, the saddle between them wasn't located. They can differ in conformation or in bonding.", "A separate search found no form of the adsorbed product that lies more than 0.05 eV below the path's end in r²SCAN+rVV10.", "In rev-vdW-DF2 the atoms' moments differ much from r²SCAN+rVV10's in intermediate 2.", "In RPBE the atoms' moments differ much from r²SCAN+rVV10's in intermediate 2."], "states": {"about": "All of these are r²SCAN+rVV10's, unless a key names another method. An atom's number is its place in the cell, and a bonded neighbour is any atom within about 1.3 times the sum of the covalent radii, which at a saddle can be a mere contact. Energies count from the surface before the step, with any arriving gas far away. An imaginary wavenumber is from DFT's curvature along a direction that the optimiser's model gave, so its size is a lower limit. Atoms' moments are Hirshfeld's. Where a molecule has no bound empty level, its LUMO is a state of its box. A d band's centre is taken from 10 eV below the Fermi level to 5 eV above. The dipole is the whole cell's, and is positive where its positive end is on top.", "in_order": [{"state": "the surface before the step", "is": "a minimum", "energy_eV": 0.0, "lengths_Å": {"Ru65–O69": 4.79, "Ru60–O69": 4.24, "Ru56–O69": 1.98, "Ru57–O69": 3.42}, "bonded_neighbours_Å": {"Ru56": "O69 1.98, 9 Ru at 2.55 to 2.87", "Ru57": "9 Ru at 2.54 to 2.76", "Ru60": "9 Ru at 2.53 to 2.78", "Ru65": "O67 1.80, O68 1.80, O66 1.80, Ru54 2.56, Ru59 2.56, Ru58 2.57", "O69": "Ru53 1.97, Ru52 1.98, Ru56 1.98"}, "bader_charges_e": {"Ru56": 0.24, "Ru57": -0.01, "Ru60": -0.01, "Ru65": 1.3, "O69": -0.9}, "work_function_eV": 5.23, "d_band_centres_from_the_fermi_level_eV": {"Ru56": -1.84, "Ru57": -1.73, "Ru60": -1.75, "Ru65": -2.47}, "dipole_e_Å": -0.04}, {"state": "the path's start", "is": "a minimum", "energy_eV": 0.66, "lengths_Å": {"Ru65–O69": 4.75, "Ru60–O69": 2.04, "Ru56–O69": 3.49, "Ru57–O69": 2.02}, "other_bonds_since_the_reactants": "Ru55–Ru65, Ru55–O66, Ru59–O67 and Ru61–O69 formed, and Ru52–O69, Ru53–O69, Ru58–Ru65, Ru58–O67 and Ru59–O66 parted"}, {"state": "saddle 1", "is": "a saddle", "energy_eV": 1.27, "lengths_Å": {"Ru65–O69": 3.54, "Ru60–O69": 2.04, "Ru56–O69": 3.47, "Ru57–O69": 2.03}, "angles_deg": {"Ru60–O69–Ru65": 52, "Ru56–O69–Ru65": 68, "Ru57–O69–Ru65": 119}, "imaginary_wavenumber_per_cm": 36, "bonded_neighbours_Å": {"Ru56": "9 Ru at 2.56 to 2.76", "Ru57": "O69 2.03, 9 Ru at 2.59 to 2.75", "Ru60": "O69 2.04, 10 Ru at 2.58 to 2.83", "Ru65": "O68 1.84, O66 1.89, O67 1.93, Ru59 2.49, Ru55 2.51, Ru60 2.80", "O69": "Ru61 2.03, Ru57 2.03, Ru60 2.04"}, "bader_charges_e": {"Ru56": 0.1, "Ru57": 0.22, "Ru60": 0.26, "Ru65": 1.16, "O69": -0.88}, "work_function_eV": 5.24, "dipole_e_Å": -0.04, "other_bonds_since_the_reactants": "Ru55–Ru65, Ru55–O66, Ru59–O67, Ru61–O69 and Ru64–O67 formed, and Ru52–O69, Ru53–O69, Ru54–Ru65, Ru58–Ru65, Ru58–O67 and Ru59–O66 parted"}, {"state": "intermediate 1", "is": "a minimum", "energy_eV": 1.26, "lengths_Å": {"Ru65–O69": 3.31, "Ru60–O69": 2.04, "Ru56–O69": 3.44, "Ru57–O69": 2.03}, "other_bonds_since_the_reactants": "Ru55–Ru65, Ru55–O66, Ru56–O66, Ru59–O67, Ru60–Ru65, Ru61–O69 and Ru64–O67 formed, and Ru52–O69, Ru53–O69, Ru54–Ru65, Ru58–Ru65, Ru58–O67 and Ru59–O66 parted"}, {"state": "intermediate 2", "is": "a minimum", "energy_eV": 1.09, "lengths_Å": {"Ru65–O69": 3.09, "Ru60–O69": 2.04, "Ru56–O69": 3.45, "Ru57–O69": 2.03}, "bonded_neighbours_Å": {"Ru56": "O66 2.13, 9 Ru at 2.64 to 2.76", "Ru57": "O69 2.03, 9 Ru at 2.52 to 2.76", "Ru60": "O69 2.04, 10 Ru at 2.47 to 2.96", "Ru65": "O66 1.98, O68 2.02, O67 2.05, Ru60 2.47, Ru59 2.47, Ru55 2.48", "O69": "Ru57 2.03, Ru60 2.04, Ru61 2.04"}, "bader_charges_e": {"Ru56": 0.19, "Ru57": 0.22, "Ru60": 0.28, "Ru65": 0.95, "O69": -0.88}, "moments_muB": {"cell": 0.97, "Ru56": -0.04, "Ru57": -0.03, "Ru60": 0.09, "Ru65": 0.9, "O69": 0.0}, "work_function_eV": 5.19, "dipole_e_Å": -0.01, "other_bonds_since_the_reactants": "Ru55–Ru65, Ru55–O66, Ru56–O66, Ru59–O67, Ru59–O68, Ru60–Ru65, Ru61–O69 and Ru64–O67 formed, and Ru52–O69, Ru53–O69, Ru54–Ru65, Ru58–Ru65, Ru58–O67 and Ru59–O66 parted"}, {"state": "saddle 2", "is": "a saddle", "energy_eV": 1.2, "lengths_Å": {"Ru65–O69": 2.61, "Ru60–O69": 2.01, "Ru56–O69": 3.38, "Ru57–O69": 2.11}, "angles_deg": {"Ru60–O69–Ru65": 60, "Ru56–O69–Ru65": 68, "Ru57–O69–Ru65": 121}, "imaginary_wavenumber_per_cm": 102, "bonded_neighbours_Å": {"Ru56": "O66 2.07, 9 Ru at 2.61 to 2.76", "Ru57": "O69 2.11, 9 Ru at 2.51 to 2.76", "Ru60": "O69 2.01, 10 Ru at 2.37 to 2.97", "Ru65": "O68 2.00, O66 2.01, O67 2.02, Ru60 2.37, Ru59 2.53, Ru55 2.54", "O69": "Ru60 2.01, Ru57 2.11, Ru61 2.13"}, "bader_charges_e": {"Ru56": 0.23, "Ru57": 0.19, "Ru60": 0.31, "Ru65": 1.0, "O69": -0.92}, "work_function_eV": 5.22, "dipole_e_Å": -0.03, "other_bonds_since_the_reactants": "Ru55–Ru65, Ru55–O66, Ru55–O68, Ru56–O66, Ru59–O67, Ru59–O68, Ru61–O69 and Ru64–O67 formed, and Ru52–O69, Ru53–O69, Ru54–Ru65, Ru58–Ru65, Ru58–O67 and Ru59–O66 parted"}, {"state": "the path's end", "is": "a minimum", "energy_eV": 1.17, "lengths_Å": {"Ru65–O69": 2.36, "Ru60–O69": 1.99, "Ru56–O69": 3.35, "Ru57–O69": 2.2}, "bonded_neighbours_Å": {"Ru56": "O66 2.03, 9 Ru at 2.60 to 2.75", "Ru57": "O69 2.20, 9 Ru at 2.50 to 2.75", "Ru60": "O69 1.99, 10 Ru at 2.34 to 2.97", "Ru65": "O66 2.01, O67 2.02, O68 2.02, O69 2.36, Ru60 2.34, Ru55 2.56, Ru59 2.56", "O69": "Ru60 1.99, Ru61 2.20, Ru57 2.20, Ru65 2.36"}, "bader_charges_e": {"Ru56": 0.24, "Ru57": 0.16, "Ru60": 0.32, "Ru65": 1.03, "O69": -0.93}, "work_function_eV": 5.23, "dipole_e_Å": -0.04, "other_bonds_since_the_reactants": "Ru55–Ru65, Ru55–O66, Ru55–O68, Ru56–O66, Ru59–O67, Ru59–O68, Ru60–Ru65, Ru61–O69 and 1 more formed, and Ru52–O69, Ru53–O69, Ru54–Ru65, Ru58–Ru65, Ru58–O67 and Ru59–O66 parted"}, {"state": "the surface after the step", "is": "a minimum", "bonded_neighbours_Å": {"Ru56": "9 Ru at 2.57 to 2.70", "Ru57": "9 Ru at 2.57 to 2.70", "Ru60": "9 Ru at 2.57 to 2.70"}, "bader_charges_e": {"Ru56": -0.06, "Ru57": -0.06, "Ru60": -0.06}, "work_function_eV": 5.15, "dipole_e_Å": 0.02}, {"state": "the leaving gas", "is": "a molecule of RuO₄", "lengths_Å": {"Ru65–O69": 1.68}, "bonded_neighbours_Å": {"Ru65": "O69 1.68, O67 1.68, O68 1.68, O66 1.68", "O69": "Ru65 1.68"}, "bader_charges_e": {"Ru65": 2.42, "O69": -0.61}, "homo_lumo_gap_eV": {"r²SCAN+rVV10": 3.5}}]}, "structures": {"about": "Positions in Å of the reacting groups and the atoms that hold them, with the vacuum along +z. The minima and saddles are r²SCAN+rVV10's. The slab is periodic in its plane, so two bonded atoms may be printed a cell apart.", "the path's start": "Ru54 2.70 2.99 12.40; Ru55 1.25 5.50 12.38; Ru56 -0.06 7.77 12.30; Ru57 1.37 10.11 12.37; Ru59 4.14 5.50 12.39; Ru60 2.69 7.88 12.33; Ru61 4.02 10.11 12.38; Ru64 5.45 7.77 12.29; Ru65 2.70 4.68 14.37; O66 1.12 5.58 14.37; O67 4.26 5.58 14.38; O68 2.70 2.87 14.39; O69 2.69 9.38 13.71", "saddle 1": "Ru54 2.70 3.19 12.43; Ru55 1.22 5.47 12.33; Ru56 -0.07 7.77 12.35; Ru57 1.39 10.11 12.36; Ru59 4.17 5.45 12.29; Ru60 2.69 7.86 12.33; Ru61 3.99 10.12 12.37; Ru64 5.43 7.76 12.38; Ru65 2.74 5.87 14.29; O66 0.92 6.33 14.12; O67 4.55 6.47 14.03; O68 2.77 4.03 14.25; O69 2.69 9.36 13.72", "saddle 2": "Ru54 2.69 3.14 12.34; Ru55 1.22 5.42 12.44; Ru56 -0.04 7.75 12.39; Ru57 1.39 10.11 12.35; Ru59 4.16 5.40 12.48; Ru60 2.69 7.97 12.18; Ru61 4.00 10.11 12.35; Ru64 5.41 7.73 12.38; Ru65 2.69 6.63 14.14; O66 0.69 6.65 13.99; O67 4.70 6.70 13.99; O68 2.88 4.65 13.93; O69 2.68 9.22 13.76", "the path's end": "Ru54 2.70 3.11 12.33; Ru55 1.26 5.42 12.50; Ru56 -0.02 7.73 12.38; Ru57 1.38 10.11 12.35; Ru59 4.14 5.42 12.50; Ru60 2.69 7.99 12.14; Ru61 4.01 10.11 12.35; Ru64 5.41 7.73 12.38; Ru65 2.69 6.76 14.14; O66 0.68 6.73 14.00; O67 4.71 6.72 14.00; O68 2.69 4.75 13.91; O69 2.70 9.09 13.79"}, "notes_on_the_results": {"doubts": ["At saddle 1 none of the step's own bonds is clearly forming or breaking: each is either well beyond a bond's length or little changed by the unstable mode, in which O66 moves most. So it's either a very loose saddle or that of another motion on the way, such as a group's turning. Values that rest on it are this path's, and a better path may lie lower.", "The single point of intermediate 2 has a force of 0.27 eV/Å, where the run that made its structure had 0.02. That run had no spin, and the single point has moments."]}, "run_times": ["search for an adatom's site with the learned potential PET-MAD and D3(BJ), 2 runs (69 atoms): 611 to 990 s each on 16 vCPUs (AMD EPYC).", "r²SCAN+rVV10 relaxation, with the learned potential PET-MAD choosing the steps, 10 runs (64 to 69 atoms): 149 to 599 s each on 16 vCPUs (AMD EPYC, AMD EPYC 9755, Intel Xeon, Intel Xeon Platinum 8488C).", "r²SCAN+rVV10 single point, with a search for lower electronic states, 16 runs (64 to 69 atoms): 554 to 2,466 s each on 16 vCPUs (AMD EPYC, AMD EPYC 9755, Intel Xeon, Intel Xeon Platinum 8488C).", "r²SCAN+rVV10 relaxations of a molecule in the DFT code, from several shapes and spins (5 atoms): 162 s on 8 vCPUs (AMD EPYC).", "search for the step's paths with the learned potential PET-MAD and D3(BJ) (69 atoms): 3,222 s on 16 vCPUs (AMD EPYC).", "starts for a second search with the learned potential PET-MAD and D3(BJ) (69 atoms): 314 s on 8 vCPUs (AMD EPYC).", "searches for saddles and their ends with a learned potential, and not DFT, 6 runs (69 atoms): 47 to 152 s each on one shared H100.", "single points on a second search's paths with the learned potential PET-MAD and D3(BJ) (69 atoms): 78 s on 4 vCPUs (AMD EPYC).", "r²SCAN+rVV10 search for saddles and their ends in the DFT code, with the learned potential PET-MAD choosing the steps (69 atoms): 3,698 s on 16 vCPUs (AMD EPYC).", "r²SCAN+rVV10 relaxation of a molecule in the DFT code, with the learned potential PET-MAD choosing the steps, 2 runs (5 atoms): 26 to 33 s each on 8 vCPUs (AMD EPYC).", "r²SCAN+rVV10 single point of a molecule in the DFT code, with a search for lower electronic states, 2 runs (5 atoms): 46 to 51 s each on 8 vCPUs (AMD EPYC).", "rev-vdW-DF2 single point of a molecule in the DFT code, with a search for lower electronic states (5 atoms): 22 s on 8 vCPUs (AMD EPYC).", "RPBE single point of a molecule in the DFT code, with a search for lower electronic states (5 atoms): 13 s on 8 vCPUs (AMD EPYC).", "rev-vdW-DF2 single point, with a search for lower electronic states, 3 runs (69 atoms): 345 to 363 s each on 16 vCPUs (AMD EPYC, Intel Xeon, Intel Xeon 6975P-C).", "RPBE single point, with a search for lower electronic states, 3 runs (69 atoms): 297 to 565 s each on 16 vCPUs (AMD EPYC, AMD EPYC 9755).", "rev-vdW-DF2 single points on 4 structures in the DFT code, with a search for lower electronic states (69 atoms): 1,414 s on 16 vCPUs (Intel Xeon).", "RPBE single points on 4 structures in the DFT code, with a search for lower electronic states (69 atoms): 1,384 s on 16 vCPUs (AMD EPYC).", "r²SCAN+rVV10 force constants by finite differences in the DFT code, 6 runs (64 to 69 atoms): 545 to 3,352 s each on 16 vCPUs (AMD EPYC, Intel Xeon, Intel Xeon Platinum 8488C).", "r²SCAN+rVV10 force constants by finite differences in the DFT code (5 atoms): 135 s on 8 vCPUs (AMD EPYC).", "relaxations with a learned potential, and not DFT (69 atoms): 1 s on one shared H100.", "r²SCAN+rVV10 rough relaxation of a proposed saddle across its mode in the DFT code, with the learned potential PET-MAD choosing the steps, 6 runs (69 atoms): 147 to 206 s each on 16 vCPUs (AMD EPYC 9755, Intel Xeon 6975P-C).", "r²SCAN+rVV10 rough relaxation of a proposed minimum in the DFT code, with the learned potential PET-MAD choosing the steps, 5 runs (69 atoms): 158 to 193 s each on 16 vCPUs (AMD EPYC 9755, Intel Xeon 6975P-C)."]}